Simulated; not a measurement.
{"formula": "NH4CsF2", "space_group": "Pnma", "property": "point defect", "of": {"defect": "interstitial Cs"}, "method": {"name": "r²SCAN supercell at one k-point, searched from several starting structures in PBEsol, relaxed in VASP, given its energies by single points in our DFT code, corrected for its size, and set against HSE06's band edges", "program": "VASP 6.6.1 for the supercells' structures, with our DFT code for their energies, our DFT code for the band edges and the permittivity, and pydefect 0.10.1 for the correction", "known_error": "This sort of defect wasn't checked systematically, but donors' levels deeper than 0.1 eV were 0.4 eV from measured ones on average, and anion vacancies' 0.6 eV; formation energies were 0.5 eV off for Schottky and Frenkel pairs, nearly all in halides, and a like calculation of neutral oxygen vacancies was 0.8 eV off. All those tests but the oxygen vacancies' had VASP's energies for the supercells, and not our DFT code's. The cells weren't relaxed again in our DFT code, which would usually change the energies only slightly."}, "notes": ["Charges from +1 to −1 were calculated, in a supercell of 128 atoms whose images lie 11.0 Å apart. There, at one mean-value k-point, away from Γ, VASP relaxed six defect structures with PBEsol, and then, with r²SCAN, the best at each charge that the defect held. A relaxation stops, often at its first step in the second functional, once it is predicted to gain under 4 meV more in the first or 8 meV in the second, and that gain is counted. One that runs out of steps may have up to 50 meV left. The size correction (after Kumagai and Oba) uses a static permittivity of 6.5 to 9.2 by axis.", "The remaining notes are on the crystal's structure and ground state.", "The gap in r²SCAN is typically 20 to 30% too narrow, by our tests."], "values": {"host_band_gap_eV": 7.72, "stable_charges": [1, 0], "transition_levels": [{"charges": "+1/0", "above_valence_band_eV": 7.6, "below_conduction_band_eV": 0.12, "kind": "shallow donor"}], "formation_energy_with_fermi_level_at_valence_band_top_eV": {"+1": -2.88, "0": 4.72}, "formation_energy_with_fermi_level_in_mid_gap_eV": 0.98, "growth_for_these_energies": {"chemical_potentials_from_elements_at_0_K_eV": {"Cs": -2.0}, "in_equilibrium_with": ["N₂ gas at 1000 K and 1 bar", "solid CsF from the Materials Project", "solid CsHF₂ from the Materials Project"]}, "opposite_growth": {"chemical_potentials_from_elements_at_0_K_eV": {"Cs": -2.11}, "in_equilibrium_with": ["N₂ gas at 1000 K and 1 bar", "solid NH₄F from the Materials Project", "solid CsHF₂ from the Materials Project"], "adds_to_formation_energy_eV": 0.11}}, "structure": {"cell": {"a": 7.189, "b": 4.139, "c": 13.622}, "sites": [["Cs", "4c", 0.1084, 0.25, 0.1444], ["N", "4c", 0.3574, 0.25, 0.8934], ["H", "4c", 0.2658, 0.25, 0.8331], ["H", "4c", 0.4895, 0.25, 0.8639], ["H", "8d", 0.1698, 0.545, 0.4361], ["F", "4c", 0.1365, 0.25, 0.7398], ["F", "4c", 0.2593, 0.25, 0.4984]], "relaxed_in": "r²SCAN", "starting_structure": "a calculated one from the Materials Project"}, "ground_state": {"method": "r²SCAN", "program": "our DFT code", "energy_above_hull_meV_per_atom": 0, "magnetic_order": "none"}, "notes_on_the_results": {"notes": ["Aligned by the mean electrostatic potential, HSE06's valence-band top lies 0.97 eV below r²SCAN's, and its conduction-band bottom 0.28 eV above r²SCAN's, whose gap is 6.46 eV with the supercell's settings. Unless it is said below, a deep level stays put while those edges move, so its depth changes by that edge's shift.", "The formation energies and levels are from single points in our DFT code with r²SCAN, at the same k-point, on the structures that VASP relaxed: the perfect cell's and the defect's at a charge of +1. The elements' energies are our DFT code's too, as the chemical potentials are. The structures, the spins, the orbitals that decide which states count and the band masses are VASP's. So are r²SCAN's own gap and band edges above, and the energy by which the perfect crystal traps a carrier, which therefore compares only roughly with the energies here.", "The level (+1/0) is shallow: no deeper state of its electron was found by a search that began in PBEsol, and a hydrogen-like model with a calculated band mass of 0.51 free-electron masses binds it by roughly 0.12 eV.", "At a charge of +1, it has 7 H at 2.70 to 3.23 Å, 5 F at 2.79 to 2.87 Å, 3 N at 3.10 to 3.15 Å and 1 Cs at 3.41 Å, and one Cs atom has moved 0.8 Å away from it.", "By these energies the crystal can't form from F₂, H₂ and N₂ at 1000 K and 1 bar (−1.09 eV for F, −0.71 eV for H and −1.03 eV for N), so the growth that needs the least of those gases is taken, whether or not it is the best. From its element at 0 K, whatever else that would form, it costs 2.01 eV less.", "With the Fermi level less than 2.88 eV above the valence-band top its energy is below zero, so it would form until it had pushed the Fermi level back.", "By this method, one electron traps itself in the perfect crystal by 0.50 eV, which is more than a shallow level here binds it. So it may trap itself beside the defect too, and that level be deeper. Only its likeliest places were calculated, so a lower one may have been missed. Only the nearest neighbours are listed, so longer bonds may be left out. HSE06 often makes so wide a gap too narrow, by a few tenths of an eV or, in the widest, by over 2 eV, so levels may lie further from one edge or both than is given, and one just inside the true gap may be missed. The edges' error also passes into the formation energies of charged states, and of those with a shallow or localised carrier."]}, "run_times": {"this_property": ["Our DFT code, r²SCAN single point (32 atoms, 24 k-points): 13 s on 4 vCPUs (AMD EPYC).", "Our DFT code, r²SCAN single point (32 atoms, 96 k-points): 8 s on 16 vCPUs (AMD EPYC).", "Our DFT code, HSE06 single point with band energies (32 atoms, 18 k-points, bands at 1 k-point): 39 s on 16 vCPUs (AMD EPYC).", "Our DFT code, r²SCAN single point with band energies (32 atoms, 48 k-points, bands at 4 k-points): 22 s on 4 vCPUs (AMD EPYC).", "Our DFT code, r²SCAN DFPT Γ-point phonons, permittivity and Born charges with their ground state (32 atoms, 24 k-points, further k-points of its own for the field's response): 57 s on 16 vCPUs (AMD EPYC).", "pydefect, finite-size charge corrections, 8 runs: 2 to 3 s each on 4 vCPUs (AMD EPYC), summing to 18 s.", "Our DFT code, r²SCAN single point, 2 runs (1 k-point): 37 s (128 atoms) and 1.7 min (129 atoms, charged cell) on 4 vCPUs (Intel Xeon).", "Its runs, timed or not, include those on the perfect crystal, and any on an element, but not those behind its hull of competing phases."]}}